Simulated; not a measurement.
{"formula": "YbPt4Hg", "space_group": "F-43m", "property": "Bader charges", "method": {"name": "r²SCAN, with Bader's analysis of the density", "program": "our DFT code", "known_error": "In our tests on over 100 crystals, our DFT code's and VASP's mean charges of an element differed by 0.01 e in the median, and by about 0.3 e at most, in perchlorates, where our DFT code's match a calculation with all the electrons."}, "notes": ["A Bader charge is not an oxidation state: in a salt it's usually smaller, and in an alloy it also counts how the atoms share the space.", "Our own script averages the atoms' charges, and gives any maximum of the density on a bond between two like atoms of a non-metal or metalloid to those atoms.", "Electrons between the atoms, as in an electride, count as an atom's unless the density has a maximum there.", "The values leave out spin–orbit coupling.", "The remaining notes are on the crystal's structure and ground state.", "r²SCAN binds trivalent Yb too weakly, by about 0.6 eV for each Yb atom beyond its usual error, and divalent YbCl₂ by 0.4, in our tests against measurement. It also puts Yb's filled 4f levels too high, which narrows the gap of a compound of divalent Yb or closes it."], "caution": "The crystal's structure or ground state is in some doubt; see the notes after the results.", "structure": {"cell": {"a": 7.566}, "sites": [["Yb", "4a", 0, 0, 0], ["Pt", "16e", 0.6247, 0.6247, 0.6247], ["Hg", "4c", 0.25, 0.25, 0.25]], "relaxed_in": "r²SCAN", "starting_structure": "a calculated one from the Open Quantum Materials Database"}, "values": {"mean_charges_e": {"Yb": 1.64, "Pt": -0.44, "Hg": 0.12}, "mean_basin_volumes_Å3": {"Yb": 14.3, "Pt": 18.5, "Hg": 20.1}}, "ground_state": {"method": "r²SCAN", "program": "our DFT code", "energy_above_hull_meV_per_atom": 0, "magnetic_order": "ferromagnetic"}, "notes_on_the_results": {"notes": ["The remaining notes are on the crystal's structure and ground state.", "DFT often gives a metal weak moments that the real one lacks, so this one's may not be real.", "Spin–orbit coupling takes the ground state's density of states at the Fermi level from 1.10 to 1.59 per eV per atom. So large a change may come from a sharp peak, and is then unreliable.", "Spin–orbit coupling takes the ground state's largest spin moment from 0.43 to 0.24 μB."]}, "run_times": {"this_property": ["Our DFT code, r²SCAN single point with Bader charges (6 atoms, 9×9×9 k-mesh, spin-polarised): 33 s on 4 vCPUs (AMD EPYC)."]}}